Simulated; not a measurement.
{"formula": "CaAg2", "space_group": "Imma", "property": "surface energy and work function", "of": {"face": "(1 0 1)", "termination": "2 Ag, with Ca at 1.18 Å beneath it as cut"}, "method": {"name": "r²SCAN on a slab", "program": "dft", "known_error": "In our r²SCAN tests, work functions were 0.2 eV too low on average and up to 0.7 (37 faces of 16 crystals), and five elements' mean surface energies within 21% of measurement; compounds' are untested."}, "notes": ["The surface stress is rough: in our test on one face of a metal, it went from 0.8 to 1.9 N/m with the mesh and the thickness.", "The cut breaks 23.5 Ca–Ag (3.23 to 3.34 Å) and 11.8 Ag–Ag (2.74 Å) bonds per nm², for the two new faces together.", "The slab is bare and stoichiometric. A learned potential (PET-OMat) chose its cut and starting positions, from which r²SCAN relaxed it. A reconstruction may have been missed, and no other thickness was tried."], "caution": "The crystal's structure or ground state is in some doubt; see the notes after the results.", "values": {"surface_energy_J_per_m2": 0.95, "work_function_eV": 3.94, "tensile_surface_stress_averaged_over_directions_N_per_m": 0.8, "outer_atoms_move_out_from_slab_middle_A": {"Ag": -0.02}}, "structure": {"cell": {"a": 4.688, "b": 7.262, "c": 8.118}, "sites": [["Ca", "4e", 0, 0.25, 0.0466], ["Ag", "8h", 0, 0.0519, 0.6624]], "relaxed_in": "r²SCAN", "starting_structure": "a calculated one from the Materials Project", "slab": {"atoms": 24, "thickness_A": 16.2, "surface_cell": {"a": 5.93, "b": 5.93, "gamma": 104.5}}}, "ground_state": {"method": "r²SCAN", "program": "dft", "energy_above_hull_meV_per_atom": 0, "magnetic_order": "none"}, "notes_on_the_results": {"notes": ["Another cut of this face gives 0.96 J/m².", "The remaining notes are on the crystal's structure and ground state.", "Learned potentials relaxed some other structures of this formula and put them higher, and DFT didn't calculate them, so one may still be lower."]}, "run_times": {"this_property": ["The learned potential PET-OMat, first guess at the structure, which DFT may not use (6 atoms): 11 s on 4 vCPUs (AMD EPYC).", "The learned potential PET-OMat, screening and relaxations of candidate slabs, 3 runs (at most 112 atoms): from 39 s (1 face) to 1.7 min (12 faces) on 16 vCPUs, summing to 3.1 min.", "r²SCAN relaxation in a fixed cell, 6 runs (cell with vacuum): from 19 s (18 atoms, 64 k-points, 3 steps) to 39 s (24 atoms, 49 k-points, 4 steps) on 16 vCPUs (AMD EPYC), summing to 2.8 min.", "r²SCAN single point, 9 runs: from 13 s (6 atoms, 1,536 k-points) to 66 s (24 atoms, 96 k-points, cell with vacuum) on 16 vCPUs (AMD EPYC), summing to 4.7 min.", "Together these used 2.8 vCPU-hours.", "These runs were for 6 cuts of its faces together."]}}